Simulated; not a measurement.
{"formula": "Ag2In2SeS3", "space_group": "C2", "property": "point defect", "of": {"defect": "In on Ag's site"}, "method": {"name": "r²SCAN+rVV10 supercell at one k-point, searched from several starting structures in PBEsol, corrected for its size, and set against HSE06's band edges", "program": "VASP 6.6.1, with our DFT code for the band edges and the permittivity, and pydefect 0.10.1 for the correction", "known_error": "This sort of defect wasn't checked systematically, but donors' levels deeper than 0.1 eV were 0.4 eV from measured ones on average, and anion vacancies' 0.6 eV; formation energies were 0.5 eV off for Schottky and Frenkel pairs, nearly all in halides, and a like calculation of neutral oxygen vacancies was 0.8 eV off."}, "notes": ["Charges from +2 to 0 were calculated, in a supercell of 48 atoms whose images lie 10.9 Å apart. There, at one mean-value k-point, away from Γ, VASP relaxed twelve defect structures with PBEsol, and then, with r²SCAN+rVV10, the best at each charge that the defect held. A relaxation stops, often at its first step in the second functional, once it is predicted to gain under 4 meV more in the first or 8 meV in the second, and that gain is counted. One that runs out of steps may have up to 50 meV left. The size correction (after Kumagai and Oba) uses a static permittivity of 9.8 to 10.5 by axis.", "Only the nearest neighbours are listed, so longer bonds may be left out.", "The remaining notes are on the crystal's structure and ground state.", "r²SCAN+rVV10 puts Cu's and Ag's filled d levels too high, so such a compound's gap is typically 0.6 to 1.1 eV too narrow, and can close."], "caution": "Some of these results are doubtful; see the notes after them.", "values": {"host_band_gap_eV": 1.34, "stable_charges": [2, 0], "further_charges_may_be_stable": true, "transition_levels": [{"charges": "+2/0", "above_valence_band_eV": 1.24, "below_conduction_band_eV": 0.11}], "formation_energy_with_fermi_level_at_valence_band_top_eV": {"+2": -0.66, "0": 1.81}, "formation_energy_with_fermi_level_in_mid_gap_eV": 0.68, "growth_for_these_energies": {"favours_the_defect": "most", "chemical_potentials_from_elements_at_0_K_eV": {"In": -1.25, "Ag": 0.0}, "in_equilibrium_with": ["the phases into which the crystal would decompose, in its place", "elemental Ag", "solid Ag₂Se from the Materials Project", "solid AgInSe₂ from the Materials Project"]}, "opposite_growth": {"chemical_potentials_from_elements_at_0_K_eV": {"In": -1.73, "Ag": -0.16}, "in_equilibrium_with": ["the phases into which the crystal would decompose, in its place", "solid Ag₂Se from the Materials Project", "solid AgInSe₂ from the Materials Project", "solid AgSe₂ (structure by analogy)"], "adds_to_formation_energy_eV": 0.32}}, "structure": {"cell": {"a": 12.827, "b": 5.879, "c": 5.974, "beta": 117.4}, "sites": [["Ag", "4c", 0.1346, 0, 0.8647], ["In", "4c", 0.1251, 0.4866, 0.377], ["Se", "2a", 0, 0.7459, 0], ["S", "2b", 0, 0.2502, 0.5], ["S", "4c", 0.2479, 0.2338, 0.2631]], "relaxed_in": "r²SCAN+rVV10", "starting_structure": "a calculated one from the Open Quantum Materials Database"}, "ground_state": {"method": "r²SCAN+rVV10", "program": "our DFT code", "energy_above_hull_meV_per_atom": 7, "magnetic_order": "none"}, "notes_on_the_results": {"notes": ["Aligned by the mean electrostatic potential, HSE06's valence-band top lies 0.43 eV below r²SCAN+rVV10's, and its conduction-band bottom 0.23 eV above r²SCAN+rVV10's, whose gap is 0.68 eV with the supercell's settings. Unless it is said below, a deep level stays put while those edges move, so its depth changes by that edge's shift.", "The level (+2/0) takes more than one electron at once, but there the charge +1 lies 0.03 eV higher by a hydrogen-like estimate, so near that a negative U isn't shown.", "At a charge of +2, it has 3 S at 2.49 Å and 1 Se at 2.58 Å, where Ag had 3 S at 2.53 Å and 1 Se at 2.67 Å. At a charge of 0, it has 3 S at 2.78 to 2.83 Å, 1 Se at 3.08 Å and 1 Ag at 3.15 Å, where Ag had 3 S at 2.53 Å and 1 Se at 2.67 Å, and lies 0.8 Å off the site.", "These energies put the crystal 7 meV per atom above its competing phases of other formulas, which is within the functional's error, so it is taken as level with them, which narrows the chemical potentials' range or fixes them.", "No run was made at a negative charge, since the search stops where PBEsol shows no level of the defect's own for more electrons, so such a state isn't ruled out.", "With the Fermi level less than 0.33 eV above the valence-band top its energy is below zero, so it would form until it had pushed the Fermi level back."]}, "run_times": {"this_property": ["Our DFT code, r²SCAN single point, 2 runs (8 atoms): 11 s (48 k-points) and 28 s (200 k-points) on 4 vCPUs (AMD EPYC).", "Our DFT code, r²SCAN single point with band energies (8 atoms, 128 k-points, bands at 194 k-points): 14 s on 16 vCPUs (AMD EPYC).", "Our DFT code, r²SCAN single point with band energies, 2 runs (8 atoms): 16 s (128 k-points, bands at 5 k-points) and 19 s (5×5×5 k-mesh, bands at 4 k-points) on 4 vCPUs (AMD EPYC).", "Our DFT code, HSE06 single point with band energies (8 atoms, 75 k-points, bands at 1 k-point): 1.7 min on 16 vCPUs (AMD EPYC).", "Our DFT code, r²SCAN DFPT Γ-point phonons, permittivity and Born charges with their ground state (8 atoms, 200 k-points, further k-points of its own for the field's response): 1.9 min on 16 vCPUs (AMD EPYC).", "pydefect, finite-size charge corrections, 8 runs: 2 to 3 s each on 4 vCPUs (AMD EPYC), summing to 20 s.", "Its runs, timed or not, include those on the perfect crystal, and any on an element, but not those behind its hull of competing phases."]}}